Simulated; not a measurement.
{"formula": "Sc2Se5O13", "space_group": "P-1", "property": "electric field gradients and quadrupole couplings", "method": {"name": "r²SCAN+rVV10", "program": "dft", "known_error": "In our tests on 74 crystals, 83 quadrupole couplings of various elements lay typically 10% from the measured ones, and within 25% four times in five, though small ones can be far off."}, "notes": ["The gradients are for atoms at rest. Vzz is the tensor's principal value of largest size. A coupling is the size of eQVzz/h, for the isotope's tabulated quadrupole moment Q (Stone, IAEA, INDC(NDS)-0833, 2021). A site's number counts its element's sites in the structure's order.", "The remaining notes are on the crystal's structure and ground state.", "The gap in r²SCAN+rVV10 is typically 20 to 30% too narrow, by our tests."], "caution": "Some of these results are doubtful; see the notes after them.", "structure": {"cell": {"a": 6.5, "b": 8.195, "c": 10.257, "alpha": 89.05, "beta": 87.12, "gamma": 75.34}, "sites": [["Sc", "2i", 0.0046, 0.2555, 0.2574], ["Sc", "2i", 0.4467, 0.4703, 0.3129], ["Se", "2i", 0.1117, 0.3566, 0.6325], ["Se", "2i", 0.1686, 0.8081, 0.1475], ["Se", "2i", 0.2818, 0.3777, 0.0024], ["Se", "2i", 0.2897, 0.8692, 0.4961], ["Se", "2i", 0.4441, 0.9001, 0.7959], ["O", "2i", 0.0531, 0.3461, 0.0738], ["O", "2i", 0.0591, 0.8232, 0.5534], ["O", "2i", 0.069, 0.2571, 0.7851], ["O", "2i", 0.0856, 0.0125, 0.1822], ["O", "2i", 0.1246, 0.4982, 0.3779], ["O", "2i", 0.2352, 0.4937, 0.6973], ["O", "2i", 0.3092, 0.7476, 0.7881], ["O", "2i", 0.3307, 0.2195, 0.2795], ["O", "2i", 0.3412, 0.7377, 0.2653], ["O", "2i", 0.3452, 0.9883, 0.623], ["O", "2i", 0.3553, 0.4949, 0.1178], ["O", "2i", 0.4585, 0.1811, 0.0249], ["O", "2i", 0.4616, 0.6722, 0.5125]], "relaxed_in": "r²SCAN+rVV10", "starting_structure": "a guess, made by putting other elements into another crystal's structure, and relaxing or resizing it with learned potentials"}, "values": {"sites": {"Sc1": {"Vzz_1e21_V_per_m2": 4.43, "asymmetry": 0.88, "Vzz_axis": "at 89° to its shortest bond (to O)", "isotope": "45Sc", "quadrupole_coupling_size_MHz": 23.6, "highest_NQR_line_MHz": 4.64}, "Sc2": {"Vzz_1e21_V_per_m2": 3.57, "asymmetry": 0.98, "isotope": "45Sc", "quadrupole_coupling_size_MHz": 19.0, "highest_NQR_line_MHz": 3.65}, "Se1": {"Vzz_1e21_V_per_m2": -36.0, "asymmetry": 0.27}, "Se2": {"Vzz_1e21_V_per_m2": -37.3, "asymmetry": 0.49}, "Se3": {"Vzz_1e21_V_per_m2": -38.4, "asymmetry": 0.07}, "Se4": {"Vzz_1e21_V_per_m2": -37.1, "asymmetry": 0.08}, "Se5": {"Vzz_1e21_V_per_m2": -35.8, "asymmetry": 0.37}, "O1": {"Vzz_1e21_V_per_m2": 13.9, "asymmetry": 0.03, "isotope": "17O", "quadrupole_coupling_size_MHz": 8.6, "highest_NQR_line_MHz": 2.58}, "O2": {"Vzz_1e21_V_per_m2": 13.6, "asymmetry": 0.19, "isotope": "17O", "quadrupole_coupling_size_MHz": 8.44, "highest_NQR_line_MHz": 2.51}, "O3": {"Vzz_1e21_V_per_m2": 16.4, "asymmetry": 0.72, "isotope": "17O", "quadrupole_coupling_size_MHz": 10.1, "highest_NQR_line_MHz": 2.81}, "O4": {"Vzz_1e21_V_per_m2": 12.9, "asymmetry": 0.28, "isotope": "17O", "quadrupole_coupling_size_MHz": 8.01, "highest_NQR_line_MHz": 2.37}, "O5": {"Vzz_1e21_V_per_m2": 13.9, "asymmetry": 0.13, "isotope": "17O", "quadrupole_coupling_size_MHz": 8.59, "highest_NQR_line_MHz": 2.57}, "O6": {"Vzz_1e21_V_per_m2": 13.1, "asymmetry": 0.15, "isotope": "17O", "quadrupole_coupling_size_MHz": 8.1, "highest_NQR_line_MHz": 2.42}, "O7": {"Vzz_1e21_V_per_m2": 14.8, "asymmetry": 0.32, "isotope": "17O", "quadrupole_coupling_size_MHz": 9.17, "highest_NQR_line_MHz": 2.7}, "O8": {"Vzz_1e21_V_per_m2": 15.0, "asymmetry": 0.31, "isotope": "17O", "quadrupole_coupling_size_MHz": 9.27, "highest_NQR_line_MHz": 2.73}, "O9": {"Vzz_1e21_V_per_m2": 14.1, "asymmetry": 0.23, "isotope": "17O", "quadrupole_coupling_size_MHz": 8.71, "highest_NQR_line_MHz": 2.58}, "O10": {"Vzz_1e21_V_per_m2": 14.0, "asymmetry": 0.56, "isotope": "17O", "quadrupole_coupling_size_MHz": 8.68, "highest_NQR_line_MHz": 2.47}, "O11": {"Vzz_1e21_V_per_m2": 13.9, "asymmetry": 0.09, "isotope": "17O", "quadrupole_coupling_size_MHz": 8.59, "highest_NQR_line_MHz": 2.57}, "O12": {"Vzz_1e21_V_per_m2": 13.4, "asymmetry": 0.6, "isotope": "17O", "quadrupole_coupling_size_MHz": 8.32, "highest_NQR_line_MHz": 2.35}, "O13": {"Vzz_1e21_V_per_m2": 14.3, "asymmetry": 0.19, "isotope": "17O", "quadrupole_coupling_size_MHz": 8.87, "highest_NQR_line_MHz": 2.64}}}, "ground_state": {"method": "r²SCAN+rVV10", "program": "dft", "energy_above_hull_meV_per_atom": 0, "magnetic_order": "none"}, "notes_on_the_results": {"notes": ["Where the asymmetry is near 1, Vzz's sign and axis say little."]}, "run_times": {"this_property": ["r²SCAN+rVV10 single point with electric field gradients (40 atoms, 80 k-points): 38 s on 16 vCPUs (AMD EPYC)."]}}